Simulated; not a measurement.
{"material": "amorphous Si₃₀Ge₁₈Te₃₆Se₁₆", "nominal_atomic_percent": {"Ge": 18.0, "Se": 16.0, "Si": 30.0, "Te": 36.0}, "how_its_cells_were_made": "A learned potential (a NEP) cooled 6 melts of about 100 atoms (starting temperature 1200 K) at 0.7 K/ps, under 0.3 GPa, and another, PET-MAD, annealed them. VASP, in r²SCAN+rVV10 without spin, then relaxed each glass's atoms and volume at 0 K. The melts were cooled under a load, which was chosen to bring six trial glasses near their measured densities. So fast a quench leaves more disorder than a real glass has, and the composition may really crystallise or unmix.", "cell": "Number 1 of 6. One cell's values scatter about the glass's.", "atoms_in_the_cell": {"Ge": 18, "Se": 16, "Si": 30, "Te": 36}, "structure": {"method": "A learned potential's quench, last relaxed in r²SCAN+rVV10 by our DFT code.", "cubic_cell_side_angstrom": 14.519, "positions_angstrom": {"Ge": [[8.19, 11.16, 14.08], [12.54, 11.29, 12.77], [12.69, 4.35, 10.97], [3.55, 2.72, 0.92], [4.15, 13.74, 4.73], [13.62, 7.63, 9.15], [11.84, 8.18, 0.27], [5.31, 11.56, 9.95], [5.94, 9.74, 3.91], [11.43, 9.88, 11.19], [4.96, 2.42, 13.31], [5.12, 11.88, 6.19], [11.41, 3.42, 4.79], [11.6, 4.53, 8.8], [6.08, 0.82, 0.64], [1.86, 7.57, 3.69], [3.61, 12.15, 13.49], [9.97, 6.16, 9.54]], "Se": [[14.16, 1.36, 8.09], [9.09, 3.87, 4.1], [10.47, 7.05, 5.09], [0.86, 6.48, 12.49], [14.34, 12.3, 9.65], [2.11, 12.6, 4.1], [14.46, 10.37, 6.31], [12.42, 3.98, 2.09], [11.48, 0.08, 10.55], [3.7, 10.25, 11.75], [11.99, 13.07, 7.14], [0.5, 1.63, 3.76], [13.9, 13.0, 2.01], [6.22, 9.51, 8.89], [0.24, 3.17, 11.4], [1.32, 8.55, 9.35]], "Si": [[13.04, 14.06, 8.95], [7.75, 5.35, 9.19], [13.12, 11.25, 7.97], [5.39, 0.59, 3.04], [13.9, 2.2, 1.84], [14.01, 7.64, 1.18], [5.0, 0.78, 9.2], [9.46, 10.14, 3.6], [12.45, 13.66, 12.4], [9.97, 6.37, 11.92], [11.67, 7.82, 12.42], [1.23, 2.15, 9.59], [13.39, 6.65, 11.36], [9.03, 1.75, 3.29], [7.9, 7.5, 11.78], [13.37, 0.21, 0.63], [9.22, 7.82, 3.29], [6.53, 5.7, 11.24], [1.17, 14.15, 2.8], [14.33, 5.36, 1.98], [11.99, 9.41, 8.92], [7.85, 3.11, 8.52], [8.95, 7.92, 6.55], [4.52, 8.37, 12.72], [3.12, 8.45, 0.08], [0.86, 8.3, 13.92], [1.81, 9.62, 7.4], [9.92, 8.34, 8.59], [8.17, 9.1, 10.01], [4.28, 2.25, 7.58]], "Te": [[11.02, 0.0, 14.31], [7.02, 1.68, 10.47], [0.22, 14.45, 13.05], [7.49, 0.12, 4.37], [3.71, 10.6, 1.21], [6.36, 13.53, 7.95], [0.5, 10.58, 12.92], [2.62, 3.94, 8.47], [0.84, 5.24, 4.26], [2.88, 0.37, 10.61], [2.74, 0.17, 0.89], [14.3, 9.11, 3.2], [13.36, 5.76, 7.31], [8.34, 2.06, 0.9], [6.8, 7.2, 3.37], [11.38, 10.74, 0.55], [3.17, 11.71, 8.08], [11.63, 11.07, 4.15], [6.73, 4.48, 13.46], [11.33, 0.88, 3.78], [9.15, 11.19, 10.99], [9.96, 6.65, 1.19], [10.59, 3.99, 12.6], [3.45, 6.62, 1.76], [6.34, 3.06, 6.47], [6.85, 8.58, 13.83], [4.22, 6.6, 10.93], [10.28, 2.52, 7.77], [8.07, 10.2, 5.77], [6.95, 6.48, 7.04], [6.3, 13.17, 13.48], [2.76, 0.86, 6.2], [3.29, 8.27, 5.81], [0.97, 3.68, 0.4], [4.6, 3.01, 3.3], [7.62, 11.34, 2.29]]}}, "density": {"method": "The volume that VASP's r²SCAN+rVV10 gave after the learned potential's quench.", "known_error": "It was about 4% under the measured density in 32 chalcogenide glasses and films.", "g_per_cm3": 4.34}, "thermal_conductivity": {"method": "Calculated by the harmonic theory of Allen and Feldman, in r²SCAN+rVV10 without spin, by our plane-wave PAW DFT code. That relaxed the cell's atoms again at its volume, to 0.003 eV/Å, and found its force constants by perturbation theory, at 300 eV and Γ. They were interpolated to 4×4×4 wavevectors, with the long-ranged forces of the Born charges. A mode's diffusivity sums its couplings to the others by the heat flux, and we gave that sum's delta function a Gaussian's standard deviation of 0.43 meV, which is four spacings of the lower half of the modes. The modes have Bose–Einstein statistics, and the structure is frozen at every temperature. Anharmonicity, the long free paths of sound waves, any electrons' heat and a film's interfaces are left out.", "known_error": "It usually reads low, and it failed its check on changes. For about 35 chalcogenide glasses and films at room temperature, it gave a median of about 0.75 of the measured value, and 0.6 to 1.15 for eight in ten. Most bulk selenides read about 0.7, as did Ge₂Sb₂Te₅, the best-measured film, while one laboratory's films and two Te-rich glasses mostly read high. It followed the changes among bulk Ge–Ga–Se glasses, but among like tellurides it did worse than assuming none. Other temperatures are unchecked, and many such glasses soften or crystallise below 600 K.", "at_300_k_w_per_m_k": 0.141, "along_x_y_and_z_at_300_k_w_per_m_k": [0.152, 0.125, 0.146], "by_temperature_w_per_m_k": {"100 K": 0.126, "150 K": 0.134, "200 K": 0.138, "250 K": 0.14, "300 K": 0.141, "400 K": 0.142, "500 K": 0.143, "600 K": 0.143}}, "dielectric_response": {"method": "Perturbation theory in r²SCAN+rVV10 by our DFT code, on one shifted k-point, with the ions' part from the harmonic modes at Γ. One soft mode can dominate that part in a cell.", "known_error": "These weren't checked against measurements, and defect levels in a quenched cell's gap can inflate them. In 99 chalcogenide cells the electronic constant was a median 6% above that of a method in VASP, and the static one 9%.", "electronic_dielectric_constant": 9.7, "static_dielectric_constant": 13.7, "mean_born_charges_e": {"Ge": 1.53, "Se": -1.56, "Si": 1.4, "Te": -1.23}}, "run_times": ["r²SCAN+rVV10 relaxation, perturbation theory with a field and Allen–Feldman sums in our DFT code (100 atoms): 843 s on 16 vCPUs (AMD EPYC)."]}